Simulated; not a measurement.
{"formula": "CaLaY2Bi4", "space_group": "P2/m", "property": "orbital make-up of the electronic states", "method": {"name": "r²SCAN+rVV10, with Löwdin's projections of the states", "program": "our DFT code", "known_error": "In our tests on 61 crystals, our DFT code and VASP agreed within 0.05 eV on a centre and 1 point on a share nine times in ten, but another choice of orbitals often changes a share by 10 to 60% of itself, and typically moves a centre by 0.1 eV, or by 0.3 for an early metal's d and 0.7 for a metal's p."}, "notes": ["Our DFT code projects the states on free atoms' orbitals, made orthogonal by Löwdin's method, and our own script averages over energy, so counts and shares are approximate.", "A shell's centre is the mean energy of the middle 80% of its filled states, over all its element's atoms, and its marks are the means around their 10% and 90% points. Its count includes its share of the bonds, so a formally empty shell has one too.", "Energies are from the Fermi level, and states are counted down to −12 eV, or −17 for La 5d, Y 4d, Bi 6s and Bi 6p. A shell may have gaps between its marks, so its centre is a mean and needn't be a level. Weight in a distant band can pull a mark far out, and the centre too.", "Densities of states are of both spins, and are converged to about 5%, except beside narrow peaks and in dips. Those at the Fermi level are averaged over about 0.1 eV, so beside a steep edge they take in its tail.", "The rest of the states lies in shells that aren't named, such as most elements' outer s, or in no orbital, as between the atoms. Most metals' empty p shells aren't projected on, so their neighbours' counts and shares take in part of that weight.", "The empty d shell of Ca is projected on for the shares, and not for the counts.", "The d shells of Ca, La and Y are wide enough to take in part of the neighbours' states, so their weight in the filled states and at the Fermi level can be too high.", "The f shell of La is empty in the free atom, so its count is mixed in from other states, and its weight in the filled states and at the Fermi level depends much on the projection.", "These states are calculated without spin–orbit coupling, which would split Bi 6p."], "structure": {"cell": {"a": 7.808, "b": 4.53, "c": 7.934, "beta": 109.26}, "sites": [["Ca", "1a", 0, 0, 0], ["La", "1e", 0.5, 0.5, 0], ["Y", "1f", 0, 0.5, 0.5], ["Y", "1g", 0.5, 0, 0.5], ["Bi", "2m", 0.2436, 0, 0.7377], ["Bi", "2n", 0.2518, 0.5, 0.2612]], "relaxed_in": "r²SCAN+rVV10", "starting_structure": "a calculated one from the Alexandria database"}, "values": {"filled_shells": {"La 5d": {"electrons_per_atom": 2.0, "centre_eV": null, "lower_mark_eV": null, "upper_mark_eV": -0.5}, "La 4f": {"electrons_per_atom": 0.2, "centre_eV": -0.83, "lower_mark_eV": -3.3, "upper_mark_eV": -0.2}, "Y 4d": {"electrons_per_atom": 1.9, "centre_eV": null, "lower_mark_eV": null, "upper_mark_eV": -0.5}, "Bi 6s": {"electrons_per_atom": 1.7, "centre_eV": -10.01, "lower_mark_eV": -10.4, "upper_mark_eV": -9.5}, "Bi 6p": {"electrons_per_atom": 4.0, "centre_eV": -1.43, "lower_mark_eV": -2.7, "upper_mark_eV": -0.4}}, "states_at_the_fermi_level_per_eV_per_atom": 0.38, "mean_states_per_eV_per_atom_in_ranges_from_the_fermi_level": {"−1.5 to 0 eV": 1.13, "−0.3 to 0 eV": 0.58, "0 to 0.3 eV": 0.26, "0 to 1.5 eV": 0.16}, "shares_at_the_fermi_level_percent": {"Bi 6p": 68, "Y 4d": 12, "La 5d": 8, "Ca 3d": 8, "La 4f": 2, "the rest": 2}, "states_at_the_fermi_level_per_eV_per_atom_of_its_element": {"Ca 3d": 0.24, "La 5d": 0.25, "La 4f": 0.073, "Y 4d": 0.18, "Bi 6s": 0.003, "Bi 6p": 0.52}}, "ground_state": {"method": "r²SCAN+rVV10", "program": "our DFT code", "energy_above_hull_meV_per_atom": 41, "magnetic_order": "none"}, "notes_on_the_results": {"notes": ["Part of La 5d lies far down, among the s bands, which pull its lower mark down to −7.4 eV, and can pull its centre too, which comes out at −1.77 eV, so neither is given as a value.", "Part of Y 4d lies far down, among the s bands, which pull its lower mark down to −7.4 eV, and can pull its centre too, which comes out at −1.64 eV, so neither is given as a value.", "Within 1.5 eV of the Fermi level the density of states, per eV and atom and averaged over about 0.1 eV, is highest (1.57) at −0.90 eV. It stays above half of that from −1.63 to −0.33 eV, which reaches beyond those 1.5 eV. Within 1.5 eV of the Fermi level it is lowest (0.063) at +0.70 eV."]}, "run_times": {"this_property": ["Our DFT code, r²SCAN+rVV10 single point with density of states, 2 runs (8 atoms, 200 k-points, 1,215-point k-mesh for the density of states): 50 to 52 s each on 16 vCPUs (AMD EPYC).", "Of these, the runs added for the analysis of the shells (methods run: r²SCAN+rVV10) used 13 vCPU-minutes.", "Of these, the runs added for the analysis of the Fermi level (methods run: r²SCAN+rVV10) used 14 vCPU-minutes.", "A calculation may also rest on runs that weren't added for it."]}}